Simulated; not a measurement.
{"formula": "VFe3Ga", "space_group": "Cmcm", "property": "plasma frequency and Fermi velocity", "method": {"name": "r²SCAN", "program": "The DFT code and BoltzTraP2 26.3.1", "known_error": "In our tests on 28 metals, its plasma frequencies missed the measured ones by 13% in the median and were mostly too high, most of all in the magnets Fe and FeSn, at 1.7 and 2.6 times the measured."}, "notes": ["BoltzTraP2 interpolated the bands from 273 irreducible k-points. The sums over the Fermi surface are at 300 K, without spin–orbit coupling. The plasma frequency is Drude's, unscreened. All electrons are taken to have one mean free path λ, which isn't calculated. Correlations that make electrons heavier are left out.", "These are the figures of the magnetic order that is given, and can change much with that order.", "The remaining notes are on the crystal's structure and ground state.", "r²SCAN puts the magnetic metals Cr, Fe and Co too low in energy beside many of their compounds, so one that has been made can seem unstable, most of all where that element is among its competing phases.", "r²SCAN can give a metal moments that are too large, or that the real one lacks, and can choose the wrong order."], "caution": "The crystal's structure or ground state is in some doubt; see the notes after the results.", "values": {"plasma_frequency_eV": 3.37, "rms_fermi_velocity_1e5_m_per_s": 2.97, "resistivity_times_mean_free_path_1e-16_ohm_m2": 15.0, "lowest_plasma_frequency_eV": 2.27, "highest_plasma_frequency_eV": 3.89, "resistivity_times_mean_free_path_along_best_axis_1e-16_ohm_m2": 12.0, "resistivity_times_mean_free_path_along_worst_axis_1e-16_ohm_m2": 26.8, "spin_polarisation_of_current_percent": 42}, "structure": {"cell": {"a": 4.217, "b": 13.99, "c": 4.202}, "sites": [["V", "4c", 0, 0.1522, 0.25], ["Fe", "4c", 0, 0.5452, 0.25], ["Fe", "4c", 0, 0.7497, 0.25], ["Fe", "4c", 0, 0.9538, 0.25], ["Ga", "4c", 0, 0.353, 0.25]], "relaxed_in": "r²SCAN", "starting_structure": "a calculated one from the Alexandria database"}, "ground_state": {"method": "r²SCAN", "program": "dft", "energy_above_hull_meV_per_atom": 29, "magnetic_order": "ferrimagnetic", "kind_of_order_is_decided_in_this_method": false}, "notes_on_the_results": {"notes": ["The plasma frequency is 3.89 eV along a, 3.72 along c and 2.27 along b, with a root mean square of 3.37.", "The resistivity times λ is 12.0 × 10⁻¹⁶ Ω m² along c, 12.6 along a and 26.8 along b, with a harmonic mean of 15.0.", "The mean plasma frequency is 2.84 eV for the majority spin and 1.82 eV for the minority spin, which add in squares. In these sums the two spins have 0.24 and 0.37 states per eV and atom, with root-mean-square velocities of 3.99 and 2.05 × 10⁵ m/s. With one relaxation time, the current's spin polarisation is 42%, in favour of the majority spin.", "The remaining notes are on the crystal's structure and ground state.", "The magnetic order is undecided, since the lowest states are too close to rank with confidence."]}, "run_times": {"this_property": ["r²SCAN single point with band energies, 3 runs (10 atoms, 720 k-points, spin-polarised): from 18 s (bands at 116 k-points) to 32 s (bands at 320 k-points) on 16 vCPUs (AMD EPYC), summing to 75 s.", "BoltzTraP2, band interpolation and Boltzmann transport, 2 runs (10 atoms): 6 s (13 bands, 116 irreducible k-points) and 7 s (12 bands, 273 irreducible k-points) on 4 vCPUs (AMD EPYC).", "Together these used 21 vCPU-minutes."]}}